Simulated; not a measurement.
{"formula": "K3ZnH5", "space_group": "I4/mcm", "property": "relaxed structure and formation energy", "method": {"name": "r²SCAN", "program": "dft", "known_error": "On compounds other than oxides and halides in our tests, it missed measured formation enthalpies by 0.06 eV per atom and volumes by 1.6% on average. Its competing phases and elements may have used one too. Put on one zero, their energies agreed within 0.13 meV per atom in nine of ten, but about one magnetic run in fifty ended in another state."}, "notes": ["A learned potential took the relaxation's first steps, and DFT finished it. No distortion of lower symmetry was looked for, except any that an order of spins or orbitals brings, so the crystal may be unstable against one.", "The hull is built from a list of measured and predicted phases of these elements, in the same method. Most of those were relaxed by a learned potential and then loosely by DFT, which in a few left the potential's cell as it was.", "The formation energy leaves out zero-point energy, which matters with so much hydrogen.", "A label such as K1 counts that element's sites, in the structure's order.", "The formation energy is relative to bcc K, hcp Zn and H₂ molecules.", "Our list of phases has no other structure of this formula, so none was compared.", "The gap in r²SCAN is typically 20 to 30% too narrow, by our tests."], "values": {"formation_energy_eV_per_atom": -0.32, "energy_above_hull_meV_per_atom": 0, "cohesive_energy_eV_per_atom": 2.06, "band_gap_eV": 4.17, "gap_is_direct": false, "least_direct_gap_eV": 4.21, "density_g_per_cm3": 2.01, "volume_Å3_per_atom": 17.21, "magnetic_order": "none", "dimensions_of_bonding": 3, "is_polar": false, "nearest_neighbours_Å": {"Zn–H": 1.64, "K–H": 2.74}, "neighbours": {"K1": "10 H (2 at 2.78 and 8 at 3.11 Å)", "K2": "8 H (4 at 2.74 and 4 at 2.93 Å)", "Zn": "4 H at 1.64 Å [ZnH₄ tetrahedron]", "H1": "6 K (4 at 2.74 and 2 at 2.78 Å)", "H2": "1 Zn at 1.64 Å and 5 K (1 at 2.74, 2 at 2.93 and 2 at 3.11 Å)"}, "shortest_distances_of_other_pairs_Å": {"K–Zn": 3.36, "K–K": 3.78}, "lowest_mixture_of_other_formulas": [{"formula": "K2ZnH4", "space_group": "Pnma", "share_of_atoms": 0.778, "formation_energy_eV_per_atom": -0.327, "structure_is_from": "the Materials Project"}, {"formula": "KH", "space_group": "Fm-3m", "share_of_atoms": 0.222, "formation_energy_eV_per_atom": -0.292, "structure_is_from": "the Materials Project"}], "energy_above_that_mixture_meV_per_atom": -1}, "measured": ["Measured at an unlisted temperature: a = 7.582 Å and c = 11.167 Å (Bortz et al., Journal of Alloys and Compounds 216, 43, 1994; COD 1539843). That crystal had deuterium in place of hydrogen. The relaxed volume is 3.5% smaller. In the measured cell, the relaxed fractional coordinates put every atom within 0.05 Å of its measured place.", "Measured: volume 17.83 Å³/atom (diffraction)."], "structure": {"cell": {"a": 7.462, "c": 11.124}, "sites": [["K", "4a", 0, 0, 0.25], ["K", "8h", 0.179, 0.679, 0], ["Zn", "4b", 0, 0.5, 0.25], ["H", "4c", 0, 0, 0], ["H", "16l", 0.125, 0.625, 0.3379]], "relaxed_in": "r²SCAN", "before_relaxation": {"source": "a measured one, of the deuterated compound, from the Crystallography Open Database", "space_group": "I4/mcm", "cell": {"a": 7.582, "c": 11.167}, "sites": [["K", "4a", 0, 0, 0.25], ["K", "8h", 0.1829, 0.6829, 0], ["Zn", "4b", 0, 0.5, 0.25], ["H", "4c", 0, 0, 0], ["H", "16l", 0.1242, 0.6242, 0.3381]]}}, "notes_on_the_results": {"notes": ["The relaxed crystal is itself among the listed phases, one from the Materials Project, and the Materials Project or the COD lists a sample in its space group.", "No moments survive from a start with parallel spins.", "The band gap is indirect, from Γ to a point near k = (0.22, 0, 0). At their nearest, the two edges' k-points lie 0.19 Å⁻¹ apart. The least direct gap lies at a point near k = (0.18, 0, 0). Here k is in the reciprocal axes of the conventional cell."]}, "run_times": {"relaxation_and_ground_state": ["r²SCAN single point, 2 runs (18 atoms): 10 s (5×5×5 k-mesh) and 11 s (3×3×3 k-mesh, spin-polarised) on 4 vCPUs (AMD EPYC).", "r²SCAN relaxation (18 atoms, 3×3×3 k-mesh, 6 steps): 11 s on 4 vCPUs (AMD EPYC).", "r²SCAN single point with band energies (18 atoms, 3×3×3 k-mesh, bands at 42 k-points): 7 s on 16 vCPUs (AMD EPYC).", "r²SCAN single point with band energies, 2 runs (18 atoms, 3×3×3 k-mesh): 5 s (bands at 12 k-points) and 7 s (bands at 8 k-points) on 4 vCPUs (AMD EPYC).", "Together these used 4.8 vCPU-minutes."]}}